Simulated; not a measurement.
{"formula": "Cs2Ni(SO4)2·6H2O", "space_group": "P2_1/c", "property": "Bader charges", "method": {"name": "r²SCAN+U (U = 2.4 eV on Ni), with Bader's analysis of the density", "program": "our DFT code", "known_error": "In our tests on over 100 crystals, our DFT code's and VASP's mean charges of an element differed by 0.01 e in the median, and by about 0.3 e at most, in perchlorates, where our DFT code's match a calculation with all the electrons."}, "notes": ["Sites are numbered by element in the order of the structure's list, and are given only where an element's atoms differ by 0.05 e or more.", "A Bader charge is not an oxidation state: in a salt it's usually smaller, and in an alloy it also counts how the atoms share the space.", "Our own script averages the atoms' charges, and gives any maximum of the density on a bond between two like atoms of a non-metal or metalloid to those atoms.", "The remaining notes are on the crystal's structure and ground state.", "In our tests on oxides of divalent Mn or Ni, the gap in r²SCAN with a U was mostly too narrow, by up to 1.8 eV.", "r²SCAN+U can choose the wrong magnetic order, or give one to a crystal that really has none."], "caution": "The crystal's structure or ground state is in some doubt; see the notes after the results.", "structure": {"cell": {"a": 6.362, "b": 12.744, "c": 9.227, "beta": 106.93}, "sites": [["Cs", "4e", 0.3543, 0.1452, 0.6302], ["Ni", "2a", 0, 0, 0], ["H", "4e", 0.0152, 0.6809, 0.6493], ["H", "4e", 0.0737, 0.5942, 0.7745], ["H", "4e", 0.0844, 0.1283, 0.2344], ["H", "4e", 0.3079, 0.6383, 0.5234], ["H", "4e", 0.3145, 0.0977, 0.2076], ["H", "4e", 0.3331, 0.558, 0.404], ["S", "4e", 0.259, 0.6457, 0.1039], ["O", "4e", 0.0119, 0.1071, 0.8312], ["O", "4e", 0.0588, 0.6825, 0.1415], ["O", "4e", 0.1579, 0.1113, 0.1577], ["O", "4e", 0.1978, 0.5784, 0.9677], ["O", "4e", 0.2943, 0.563, 0.499], ["O", "4e", 0.3865, 0.7375, 0.0789], ["O", "4e", 0.3986, 0.5836, 0.2332]], "relaxed_in": "r²SCAN+U (U = 2.4 eV on Ni)", "starting_structure": "a calculated one from the Materials Project"}, "values": {"mean_charges_e": {"Cs": 0.91, "Ni": 1.42, "H": 0.64, "S": 4.06, "O": -1.36}, "charges_of_unlike_sites_e": {"O1": -1.26, "O2": -1.44, "O3": -1.26, "O4": -1.44, "O5": -1.25, "O6": -1.45, "O7": -1.43}, "mean_basin_volumes_Å3": {"Cs": 36.2, "Ni": 9.0, "H": 1.7, "S": 3.6, "O": 17.5}}, "ground_state": {"method": "r²SCAN+U", "program": "our DFT code", "energy_above_hull_meV_per_atom": 0, "magnetic_order": "ferromagnetic", "kind_of_order_is_decided_in_this_method": false}, "notes_on_the_results": {"notes": ["The remaining notes are on the crystal's structure and ground state.", "The magnetic order is undecided, since the lowest states are too close to rank with confidence."]}, "run_times": {"this_property": ["Our DFT code, r²SCAN+U single point with Bader charges (62 atoms, 63 k-points, spin-polarised): 86 s on 16 vCPUs (AMD EPYC)."]}}